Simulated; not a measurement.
{"material": "Ir(001) on OsB₂(210) (ruthenium diboride structure)", "family": "metal films on borides", "design": {"metal": "Ir(001)", "substrate": "OsB2(210)"}, "interface": "Ir(001) on OsB₂(210) (ruthenium diboride structure)", "metal_structure": "fcc", "model": "A clean film on a clean face, at 0 K. It is strained to a common cell with at least six of its atoms to a layer, and never to a smaller one or a multiple of that, even where the two lattices match, so it usually meets the face at many different sites. The work of adhesion is the work to part them, or twice the metal's surface energy if that is less. The contact angle follows from it by the Young–Dupré equation.", "method": "r²SCAN+rVV10 with PAW at 450 eV, in the DFT code. The learned potential PET-MAD searched for the face's reconstruction and the film's placing, and DFT relaxed the lowest that it found, with the ceramic's lower half held and the film's outer layers rigid. There is no dipole correction. Each material's crystal and surface energy, and an insulator's band edges, were calculated once beforehand, and aren't among this design's timed runs.", "check_against_measurements": {"summary": "The work of adhesion was compared with published wetting, mostly read at second hand (Samsonov 1973, Passerone 2006 and 2007, and others). Nearly all is of liquid drops, whose works were divided by 0.78, the median ratio of the liquids' measured tensions to the calculated surface energies. On 18 pairs, changes were 1.21 J/m² off, against 1.36 for predicting none. All 18 were calculated to wet fully, though 13 were measured at over 90°, perhaps on oxidised faces. Each value is then twice the metal's surface energy, whatever the substrate. With one disputed pair, Cu on TiB₂, the method is no better than predicting no change. The height is unchecked. Those pairs are all on TiB₂, ZrB₂ and HfB₂, so the other borides are unchecked, as are films of Sb, Bi and compounds.", "properties": {"work of adhesion": {"bar": "missed, with an error in a change of 1.21 J/m² where at most 0.45 was allowed, and 55% of signs right where 80% were needed", "least_change_taken_as_resolved": "1.3 J/m²"}}}, "work_of_adhesion_J_per_m2": 4.33, "work_to_part_J_per_m2": 4.33, "work_to_part_before_sides_relax_J_per_m2": 5.95, "work_to_part_by_PET_MAD_J_per_m2": 3.5, "given_back_as_sides_relax_J_per_m2": {"film": 0.87, "ceramic": 0.74}, "contact_angle_degrees": 77, "metal_surface_energy_J_per_m2": 3.55, "ceramic_surface_energy_mean_of_both_faces_J_per_m2": 2.79, "first_layer_above_highest_ceramic_atom_angstrom": 1.33, "first_layer_to_nearest_ceramic_atom": {"Ir–B": {"least_angstrom": 2.02, "mean_angstrom": 2.25, "film_atoms": 16, "film_atoms_near_the_least": 14, "near_means_within_angstrom": 0.35}, "Ir–Os": {"least_angstrom": 2.41, "mean_angstrom": 2.79, "film_atoms": 16, "film_atoms_near_the_least": 7, "near_means_within_angstrom": 0.35}}, "in_the_top_angstrom_of_a_cell_of_the_bare_face": "3 B and 2 Os", "area_angstrom2": 119.4, "film_principal_strains": [0.0506, -0.0334], "angle_as_laid_between_film_shortest_in_plane_bond_and_face_shortest_repeat_degrees": 25.7, "k_mesh": [3, 2, 1], "crystals": ["OsB₂ is indexed in Pmmn, with a = 2.871 Å, b = 4.674 Å, c = 4.071 Å, as DFT relaxed it. It started from the Crystallography Open Database's entry 1510804, which PET-MAD relaxed first."], "structure_relaxed_by_PET_MAD": {"cell_angstrom": [[-9.779, 4.071, 0.0], [0.0, -12.214, 0.0], [0.0, 0.0, 26.148]], "elements": ["B", "B", "B", "Os", "Os", "Os", "B", "B", "B", "B", "B", "B", "Os", "Os", "Os", "B", "B", "B", "B", "B", "B", "Os", "Os", "Os", "B", "B", "B", "B", "B", "B", "Os", "Os", "Os", "B", "B", "B", "B", "B", "B", "Os", "Os", "Os", "B", "B", "B", "B", "B", "B", "Os", "Os", "Os", "B", "B", "B", "B", "B", "B", "Os", "Os", "Os", "B", "B", "B", "B", "B", "B", "Os", "Os", "Os", "B", "B", "B", "B", "B", "B", "Os", "Os", "Os", "B", "B", "B", "B", "B", "B", "Os", "Os", "Os", "B", "B", "B", "B", "B", "B", "Os", "Os", "Os", "B", "B", "B", "B", "B", "B", "Os", "Os", "Os", "B", "B", "B", "Ir", "Ir", "Ir", "Ir", "Ir", "Ir", "Ir", "Ir", "Ir", "Ir", "Ir", "Ir", "Ir", "Ir", "Ir", "Ir", "Ir", "Ir", "Ir", "Ir", "Ir", "Ir", "Ir", "Ir", "Ir", "Ir", "Ir", "Ir", "Ir", "Ir", "Ir", "Ir", "Ir", "Ir", "Ir", "Ir", "Ir", "Ir", "Ir", "Ir", "Ir", "Ir", "Ir", "Ir", "Ir", "Ir", "Ir", "Ir", "Ir", "Ir", "Ir", "Ir", "Ir", "Ir", "Ir", "Ir", "Ir", "Ir", "Ir", "Ir", "Ir", "Ir", "Ir", "Ir"], "positions_angstrom": [[-8.04, -6.596, 5.5], [-8.04, -2.525, 5.5], [-8.04, 1.546, 5.5], [-8.819, -4.596, 5.911], [-8.819, -0.524, 5.911], [-8.819, 3.547, 5.911], [-9.694, -2.508, 5.973], [-9.694, 1.563, 5.973], [-9.694, -6.579, 5.973], [-5.363, -5.528, 6.166], [-5.363, -1.457, 6.166], [-5.363, -9.6, 6.166], [-6.279, -7.491, 6.41], [-6.279, -3.419, 6.41], [-6.279, 0.652, 6.41], [-7.074, -5.504, 6.522], [-7.074, -1.433, 6.522], [-7.074, 2.638, 6.522], [-2.782, -6.61, 6.831], [-2.782, -2.539, 6.831], [-2.782, -10.682, 6.831], [-3.68, -4.656, 7.118], [-3.68, -0.584, 7.118], [-3.68, -8.727, 7.118], [-4.489, -6.652, 7.223], [-4.489, -2.581, 7.223], [-4.489, 1.491, 7.223], [-0.12, -5.504, 7.437], [-0.12, -1.433, 7.437], [-0.12, -9.575, 7.437], [-1.039, -7.497, 7.566], [-1.039, -3.426, 7.566], [-1.039, -11.568, 7.566], [-1.864, -5.505, 7.938], [-1.864, -1.434, 7.938], [-1.864, -9.576, 7.938], [-7.213, -6.662, 8.157], [-7.213, -2.591, 8.157], [-7.213, 1.48, 8.157], [-8.068, -4.686, 8.539], [-8.068, -0.614, 8.539], [-8.068, -8.757, 8.539], [-8.97, -6.654, 8.666], [-8.97, -2.583, 8.666], [-8.97, 1.489, 8.666], [-4.57, -5.542, 8.838], [-4.57, -1.471, 8.838], [-4.57, -9.614, 8.838], [-5.438, -7.51, 9.104], [-5.438, -3.438, 9.104], [-5.438, 0.633, 9.104], [-6.306, -5.542, 9.371], [-6.306, -1.471, 9.371], [-6.306, 2.6, 9.371], [-1.915, -6.672, 9.524], [-1.915, -2.6, 9.524], [-1.915, -10.743, 9.524], [-2.802, -4.706, 9.803], [-2.797, -0.646, 9.84], [-2.778, -8.776, 9.883], [-3.663, -6.667, 10.096], [-3.679, -2.604, 10.144], [-3.658, 1.467, 10.115], [-9.014, -5.556, 10.222], [-8.996, -1.474, 10.243], [-8.989, 2.587, 10.24], [-0.13, -7.522, 10.418], [-0.142, -3.456, 10.405], [-0.161, -11.597, 10.364], [-1.0, -5.557, 10.703], [-0.991, -1.481, 10.706], [-0.994, -9.617, 10.755], [-6.284, -6.668, 10.962], [-6.269, -2.607, 10.92], [-6.288, 1.462, 10.983], [-7.151, -4.695, 11.2], [-7.137, -0.618, 11.201], [-7.157, -8.789, 11.246], [-8.056, -6.681, 11.382], [-8.043, -2.58, 11.379], [-8.072, 1.44, 11.441], [-3.71, -5.574, 11.666], [-3.719, -1.509, 11.735], [-3.676, -9.65, 11.699], [-4.54, -7.569, 11.88], [-4.573, -3.494, 11.954], [-4.524, 0.555, 11.916], [-5.468, -5.596, 12.38], [-5.536, -1.509, 12.466], [-5.436, -9.674, 12.282], [-1.03, -6.693, 12.257], [-1.095, -2.619, 12.239], [-1.074, -10.746, 12.247], [-1.909, -4.671, 12.444], [-1.868, -0.593, 12.472], [-1.874, -8.765, 12.596], [-2.831, -6.659, 12.937], [-2.843, -2.577, 13.046], [-2.875, -10.732, 13.037], [-8.095, -5.594, 12.91], [-7.536, -1.725, 13.016], [-7.98, 2.48, 13.096], [-9.06, -7.632, 12.927], [-8.936, -3.523, 13.001], [-9.108, 0.51, 13.032], [-0.194, -5.592, 13.365], [-0.056, -1.543, 13.25], [-0.04, -9.69, 13.412], [-2.677, -7.208, 14.968], [-3.868, -9.828, 14.864], [-2.599, -1.255, 14.932], [-3.746, -3.767, 14.706], [-5.201, -6.245, 14.372], [-6.215, -8.787, 13.978], [-5.028, -0.096, 14.856], [-6.055, -2.472, 14.329], [-7.58, -5.281, 14.926], [-8.639, -7.816, 15.289], [-7.377, 1.091, 14.865], [-8.513, -1.555, 14.861], [-10.091, -4.35, 15.105], [-1.433, -10.95, 14.701], [-9.904, 1.903, 15.187], [-1.313, -4.778, 15.034], [-0.794, -6.533, 16.885], [-2.076, -9.166, 16.824], [-0.801, -0.375, 16.886], [-1.998, -2.952, 16.869], [-3.196, -5.439, 16.807], [-4.439, -8.012, 16.802], [-3.242, 0.591, 16.79], [-4.448, -1.987, 16.73], [-5.646, -4.489, 16.604], [-6.78, -6.976, 16.804], [-5.631, 1.679, 16.772], [-6.832, -0.915, 16.782], [-8.114, -3.454, 16.804], [-9.309, -5.984, 16.922], [-8.079, 2.57, 16.921], [-9.316, 0.013, 16.883], [-2.596, -7.284, 18.731], [-3.818, -9.828, 18.731], [-2.596, -1.176, 18.731], [-3.818, -3.721, 18.731], [-5.041, -6.266, 18.731], [-6.263, -8.81, 18.731], [-5.041, -0.159, 18.731], [-6.263, -2.703, 18.731], [-7.486, -5.248, 18.731], [-8.708, -7.792, 18.731], [-7.486, 0.859, 18.731], [-8.708, -1.685, 18.731], [-9.93, -4.23, 18.731], [-1.374, -10.846, 18.731], [-9.93, 1.877, 18.731], [-1.374, -4.739, 18.731], [-0.763, -6.52, 20.648], [-1.985, -9.065, 20.648], [-0.763, -0.413, 20.648], [-1.985, -2.958, 20.648], [-3.207, -5.502, 20.648], [-4.43, -8.047, 20.648], [-3.207, 0.605, 20.648], [-4.43, -1.94, 20.648], [-5.652, -4.484, 20.648], [-6.874, -7.029, 20.648], [-5.652, 1.622, 20.648], [-6.874, -0.922, 20.648], [-8.097, -3.467, 20.648], [-9.319, -6.011, 20.648], [-8.097, 2.64, 20.648], [-9.319, 0.096, 20.648]]}, "structure_relaxed_by_DFT": {"cell_angstrom": [[-9.779, 4.071, 0.0], [0.0, -12.214, 0.0], [0.0, 0.0, 26.148]], "elements": ["B", "B", "B", "Os", "Os", "Os", "B", "B", "B", "B", "B", "B", "Os", "Os", "Os", "B", "B", "B", "B", "B", "B", "Os", "Os", "Os", "B", "B", "B", "B", "B", "B", "Os", "Os", "Os", "B", "B", "B", "B", "B", "B", "Os", "Os", "Os", "B", "B", "B", "B", "B", "B", "Os", "Os", "Os", "B", "B", "B", "B", "B", "B", "Os", "Os", "Os", "B", "B", "B", "B", "B", "B", "Os", "Os", "Os", "B", "B", "B", "B", "B", "B", "Os", "Os", "Os", "B", "B", "B", "B", "B", "B", "Os", "Os", "Os", "B", "B", "B", "B", "B", "B", "Os", "Os", "Os", "B", "B", "B", "B", "B", "B", "Os", "Os", "Os", "B", "B", "B", "Ir", "Ir", "Ir", "Ir", "Ir", "Ir", "Ir", "Ir", "Ir", "Ir", "Ir", "Ir", "Ir", "Ir", "Ir", "Ir", "Ir", "Ir", "Ir", "Ir", "Ir", "Ir", "Ir", "Ir", "Ir", "Ir", "Ir", "Ir", "Ir", "Ir", "Ir", "Ir", "Ir", "Ir", "Ir", "Ir", "Ir", "Ir", "Ir", "Ir", "Ir", "Ir", "Ir", "Ir", "Ir", "Ir", "Ir", "Ir", "Ir", "Ir", "Ir", "Ir", "Ir", "Ir", "Ir", "Ir", "Ir", "Ir", "Ir", "Ir", "Ir", "Ir", "Ir", "Ir"], "positions_angstrom": [[-8.04, -6.596, 5.5], [-8.04, -2.525, 5.5], [-8.04, 1.546, 5.5], [-8.819, -4.596, 5.911], [-8.819, -0.524, 5.911], [-8.819, 3.547, 5.911], [-9.694, -2.508, 5.973], [-9.694, 1.563, 5.973], [-9.694, -6.579, 5.973], [-5.363, -5.528, 6.166], [-5.363, -1.457, 6.166], [-5.363, -9.6, 6.166], [-6.279, -7.491, 6.41], [-6.279, -3.419, 6.41], [-6.279, 0.652, 6.41], [-7.074, -5.504, 6.522], [-7.074, -1.433, 6.522], [-7.074, 2.638, 6.522], [-2.782, -6.61, 6.831], [-2.782, -2.539, 6.831], [-2.782, -10.682, 6.831], [-3.68, -4.656, 7.118], [-3.68, -0.584, 7.118], [-3.68, -8.727, 7.118], [-4.489, -6.652, 7.223], [-4.489, -2.581, 7.223], [-4.489, 1.491, 7.223], [-0.12, -5.504, 7.437], [-0.12, -1.433, 7.437], [-0.12, -9.575, 7.437], [-1.039, -7.497, 7.566], [-1.039, -3.426, 7.566], [-1.039, -11.568, 7.566], [-1.864, -5.505, 7.938], [-1.864, -1.434, 7.938], [-1.864, -9.576, 7.938], [-7.213, -6.662, 8.157], [-7.213, -2.591, 8.157], [-7.213, 1.48, 8.157], [-8.068, -4.686, 8.539], [-8.068, -0.614, 8.539], [-8.068, -8.757, 8.539], [-8.97, -6.654, 8.666], [-8.97, -2.583, 8.666], [-8.97, 1.489, 8.666], [-4.57, -5.542, 8.838], [-4.57, -1.471, 8.838], [-4.57, -9.614, 8.838], [-5.438, -7.51, 9.104], [-5.438, -3.438, 9.104], [-5.438, 0.633, 9.104], [-6.306, -5.542, 9.371], [-6.306, -1.471, 9.371], [-6.306, 2.6, 9.371], [-1.915, -6.672, 9.524], [-1.915, -2.6, 9.524], [-1.915, -10.743, 9.524], [-2.801, -4.702, 9.805], [-2.801, -0.638, 9.842], [-2.764, -8.767, 9.918], [-3.663, -6.668, 10.096], [-3.671, -2.604, 10.125], [-3.657, 1.473, 10.117], [-9.026, -5.557, 10.218], [-9.006, -1.474, 10.233], [-8.999, 2.576, 10.226], [-0.142, -7.523, 10.361], [-0.156, -3.459, 10.378], [-0.176, -11.597, 10.33], [-0.999, -5.566, 10.7], [-0.986, -1.484, 10.69], [-0.999, -9.619, 10.777], [-6.284, -6.662, 10.953], [-6.279, -2.599, 10.914], [-6.304, 1.468, 10.975], [-7.125, -4.668, 11.192], [-7.124, -0.596, 11.197], [-7.16, -8.768, 11.252], [-8.042, -6.666, 11.366], [-8.046, -2.558, 11.363], [-8.062, 1.446, 11.446], [-3.723, -5.577, 11.659], [-3.736, -1.511, 11.743], [-3.703, -9.661, 11.722], [-4.544, -7.573, 11.859], [-4.573, -3.509, 11.931], [-4.544, 0.525, 11.888], [-5.463, -5.588, 12.389], [-5.54, -1.508, 12.45], [-5.446, -9.672, 12.267], [-1.052, -6.724, 12.223], [-1.108, -2.624, 12.221], [-1.082, -10.751, 12.268], [-1.924, -4.658, 12.419], [-1.864, -0.586, 12.434], [-1.932, -8.777, 12.695], [-2.856, -6.663, 12.928], [-2.843, -2.566, 12.997], [-2.976, -10.777, 13.073], [-8.086, -5.602, 12.883], [-7.524, -1.759, 12.979], [-7.998, 2.458, 13.092], [-9.071, -7.681, 12.854], [-8.957, -3.549, 12.929], [-9.12, 0.487, 12.986], [-0.258, -5.647, 13.366], [-0.075, -1.555, 13.22], [0.009, -9.707, 13.44], [-2.643, -7.191, 14.94], [-3.859, -9.788, 14.844], [-2.583, -1.207, 14.913], [-3.727, -3.713, 14.642], [-5.181, -6.234, 14.389], [-6.234, -8.811, 13.974], [-4.999, -0.047, 14.809], [-6.004, -2.414, 14.315], [-7.57, -5.266, 14.886], [-8.607, -7.793, 15.215], [-7.396, 1.044, 14.855], [-8.517, -1.559, 14.774], [-10.072, -4.29, 15.07], [-1.439, -10.886, 14.633], [-9.908, 1.912, 15.151], [-1.315, -4.759, 14.993], [-0.785, -6.501, 16.839], [-2.066, -9.137, 16.769], [-0.795, -0.32, 16.789], [-2.011, -2.932, 16.815], [-3.198, -5.408, 16.743], [-4.435, -7.986, 16.752], [-3.245, 0.622, 16.752], [-4.441, -1.959, 16.653], [-5.628, -4.456, 16.585], [-6.755, -6.924, 16.744], [-5.626, 1.73, 16.696], [-6.808, -0.882, 16.714], [-8.101, -3.421, 16.746], [-9.272, -5.949, 16.849], [-8.089, 2.595, 16.856], [-9.288, 0.044, 16.81], [-2.59, -7.255, 18.669], [-3.812, -9.8, 18.669], [-2.59, -1.148, 18.669], [-3.812, -3.693, 18.669], [-5.035, -6.238, 18.669], [-6.257, -8.782, 18.669], [-5.035, -0.13, 18.669], [-6.257, -2.675, 18.669], [-7.479, -5.22, 18.669], [-8.702, -7.764, 18.669], [-7.479, 0.887, 18.669], [-8.702, -1.657, 18.669], [-9.924, -4.202, 18.669], [-1.368, -10.818, 18.669], [-9.924, 1.905, 18.669], [-1.368, -4.711, 18.669], [-0.756, -6.492, 20.586], [-1.979, -9.036, 20.586], [-0.756, -0.385, 20.586], [-1.979, -2.93, 20.586], [-3.201, -5.474, 20.586], [-4.424, -8.019, 20.586], [-3.201, 0.633, 20.586], [-4.424, -1.912, 20.586], [-5.646, -4.456, 20.586], [-6.868, -7.001, 20.586], [-5.646, 1.651, 20.586], [-6.868, -0.894, 20.586], [-8.091, -3.438, 20.586], [-9.313, -5.983, 20.586], [-8.091, 2.669, 20.586], [-9.313, 0.124, 20.586]]}, "run_times": ["search of a film's placings with PET-MAD (172 atoms): 371 s on 16 vCPUs (AMD EPYC).", "r²SCAN+rVV10 relaxation of a slab, 5 runs (64 to 172 atoms): 57 to 1,287 s each on 16 vCPUs (AMD EPYC, Intel Xeon)."]}